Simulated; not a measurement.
{"formula": "Na3CrH7", "space_group": "Cm", "property": "band gap", "method": {"name": "HSE06, without phonons or spin–orbit coupling", "program": "dft", "known_error": "In our tests on 44 magnetic insulators of 3d metals, HSE06 missed the measured gap, mostly an edge of absorption, by 0.7 eV on average, and was usually too wide."}, "notes": ["Whether the gap is direct is judged in the zone of the magnetic cell, which is twice as large as the crystal's primitive cell and folds its bands.", "HSE06 can open a false gap in a magnetic chalcogenide, pnictide or intermetallic compound of V, Cr, Fe, Co or Ni that is really a metal, or make a real gap far too wide: in one of our tests three times the measured one.", "Excitations within a partly filled d shell can absorb light far below this gap.", "The remaining notes are on the crystal's structure and ground state.", "r²SCAN can choose the wrong magnetic order, or give one to a crystal that really has none."], "caution": "The crystal's structure or ground state is in some doubt; see the notes after the results.", "structure": {"cell": {"a": 7.519, "b": 7.734, "c": 5.337, "beta": 133.93}, "sites": [["Na", "2a", 0, 0, 0], ["Na", "4b", 0.0214, 0.2566, 0.5096], ["Cr", "2a", 0.5173, 0, 0.9888], ["H", "2a", 0.259, 0, 0.9118], ["H", "2a", 0.3348, 0, 0.5474], ["H", "2a", 0.7008, 0, 0.4322], ["H", "4b", 0.2159, 0.3818, 0.0313], ["H", "4b", 0.4514, 0.2071, 0.9722]], "relaxed_in": "r²SCAN", "starting_structure": "a calculated one from the Alexandria database"}, "values": {"band_gap_eV": 4.51, "gap_type": "indirect", "least_direct_gap_eV": 4.55}, "ground_state": {"method": "r²SCAN", "program": "dft", "energy_above_hull_meV_per_atom": 34, "band_gap_eV": 2.9, "magnetic_order": "antiferromagnetic"}, "notes_on_the_results": {"notes": ["The remaining notes are on the crystal's structure and ground state.", "Another structure of this formula, one built by analogy with a form of Na₃RuH₇, in space group P4_2/mnm, lies 18 meV per atom below the crystal."]}, "run_times": {"this_property": ["HSE06 single point (22 atoms, 32 k-points, spin-polarised): 37 s on 16 vCPUs (Intel Xeon)."]}}